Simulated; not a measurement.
{"formula": "SrAuIn2", "space_group": "Cmcm", "property": "orbital make-up of the electronic states", "method": {"name": "r²SCAN, with Löwdin's projections of the states", "program": "our DFT code", "known_error": "In our tests on 61 crystals, our DFT code and VASP agreed within 0.05 eV on a centre and 1 point on a share nine times in ten, but another choice of orbitals often changes a share by 10 to 60% of itself, and typically moves a centre by 0.1 eV, or by 0.3 for an early metal's d and 0.7 for a metal's p."}, "notes": ["Our DFT code projects the states on free atoms' orbitals, made orthogonal by Löwdin's method, and our own script averages over energy, so counts and shares are approximate.", "A shell's centre is the mean energy of the middle 80% of its filled states, over all its element's atoms, and its marks are the means around their 10% and 90% points. Its count includes its share of the bonds, so a formally empty shell has one too.", "Energies are from the Fermi level, and states are counted down to −12 eV, or −17 for In 5s and In 5p. A shell may have gaps between its marks, so its centre is a mean and needn't be a level. Weight in a distant band can pull a mark far out, and the centre too.", "Densities of states are of both spins, and are converged to about 5%, except beside narrow peaks and in dips. Those at the Fermi level are averaged over about 0.1 eV, so beside a steep edge they take in its tail.", "The rest of the states lies in shells that aren't named, such as most elements' outer s, or in no orbital, as between the atoms. Most metals' empty p shells aren't projected on, so their neighbours' counts and shares take in part of that weight.", "The empty d shell of Sr is projected on for the shares, and not for the counts.", "The d shell of Sr is wide enough to take in part of the neighbours' states, so its weight at the Fermi level can be too high.", "These states are calculated without spin–orbit coupling, which would split Au 5d and In 5p."], "values": {"filled_shells": {"Au 5d": {"electrons_per_atom": 9.6, "centre_eV": -4.95, "lower_mark_eV": -5.7, "upper_mark_eV": -4.0}, "In 5s": {"electrons_per_atom": 1.3, "centre_eV": -5.52, "lower_mark_eV": -8.1, "upper_mark_eV": -1.7}, "In 5p": {"electrons_per_atom": 2.4, "centre_eV": -2.64, "lower_mark_eV": -6.4, "upper_mark_eV": -0.5}}, "states_at_the_fermi_level_per_eV_per_atom": 0.31, "mean_states_per_eV_per_atom_in_ranges_from_the_fermi_level": {"−1.5 to 0 eV": 0.47, "−0.3 to 0 eV": 0.37, "0 to 0.3 eV": 0.31, "0 to 1.5 eV": 0.33}, "shares_at_the_fermi_level_percent": {"In 5p": 49, "Sr 4d": 29, "In 5s": 8, "Au 5d": 4, "the rest": 10}, "states_at_the_fermi_level_per_eV_per_atom_of_its_element": {"Sr 4d": 0.35, "Au 5d": 0.05, "In 5s": 0.052, "In 5p": 0.3}}, "structure": {"cell": {"a": 4.692, "b": 11.303, "c": 7.696}, "sites": [["Sr", "4c", 0, 0.0724, 0.25], ["Au", "4c", 0, 0.7875, 0.25], ["In", "8f", 0, 0.3599, 0.0536]], "relaxed_in": "r²SCAN", "starting_structure": "a calculated one from the Alexandria database"}, "ground_state": {"method": "r²SCAN", "program": "our DFT code", "energy_above_hull_meV_per_atom": 5, "magnetic_order": "none"}, "notes_on_the_results": {"notes": ["Within 1.5 eV of the Fermi level the density of states, per eV and atom and averaged over about 0.1 eV, is highest (0.58) at −1.25 eV. Within 1.5 eV of the Fermi level it is lowest (0.30) at +0.10 eV."]}, "run_times": {"this_property": ["Our DFT code, r²SCAN single point with density of states, 2 runs (8 atoms, 320 k-points, 2,025-point k-mesh for the density of states): 28 to 30 s each on 16 vCPUs (AMD EPYC).", "Of these, the runs added for the analysis of the shells (methods run: r²SCAN) used 8.0 vCPU-minutes.", "Of these, the runs added for the analysis of the Fermi level (methods run: r²SCAN) used 7.5 vCPU-minutes.", "A calculation may also rest on runs that weren't added for it."]}}